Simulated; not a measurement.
{"material": "amorphous Si₀.₆Al₀.₄O₁.₅₄N₀.₁₇ on 4H-SiC", "family": "amorphous insulators on GaN and silicon carbide", "design": {"channel": "4H-SiC", "host": "Si", "guest": "Al", "share": 0.4, "nitrogen": 0.1}, "what": "one periodic stack of amorphous Si₀.₆Al₀.₄O₁.₅₄N₀.₁₇ and 4H-SiC(0001), with two interfaces", "formula": "Al16C120H24N8O72Si144", "method": "Quenched from the melt with the learned potential PET-MAD, and partly relaxed in r²SCAN with the channel's inner planes held. The barriers use this stack's line-up, HSE06 edges for the channel, and dielectric-dependent PBE0 edges for the vibrating glass. The channel is two mirrored halves, whose backs are capped with hydrogen and face each other across a gap.", "check_against_measurements": {"summary": "Barriers for holes were compared with 18 photoemission values from three groups, mostly of simple oxides on GaN. A change of insulator within one group's values was 0.63 eV off, against 1.03 eV for predicting no change, but among the metal oxides alone it was hardly better than predicting no change. Barriers for electrons failed the same check (1.6 eV off, no better than no change), and oxynitrides, the interface's own dipole and the other properties are unchecked.", "properties": {"barrier for holes": {"bar": "missed, with an error in a change of 0.63 eV, where 0.5 was allowed and predicting no change gives 1.03", "least_change_taken_as_resolved": "0.65 eV"}}, "failed": {"barrier for electrons": "an error in a change of 1.63 eV, against a bar of 0.50 and 1.60 for predicting no change"}}, "known_limit": "Against 12 measured cases on GaN and SiC, ten of this method's conduction edges were within about 0.8 eV, as often high as low. MgO's was about 3 eV too low, and that of an oxide of Al and Ti 1.5 eV too high. So a change in the barrier for electrons between insulators was no better than predicting none.", "caveats": ["By our own rule, a cell is partly crystallised if its cations' strongest Bragg peak is over half a perfect crystal's. Glassy ones have 0.15 to 0.4 of it, and some lie between.", "The hybrid's gaps of these glasses can miss those of real films by about 2 eV either way. Silica's is 9.9 eV against a measured 8.9 (Afanas'ev and Stesmans, 2000), and MgO's barriers on GaN are 2.3 eV for holes and 0.1 for electrons, against a measured 1.2 and 2.8 (Supardan and colleagues, 2019)."], "against_photoemission": "This very pair wasn't compared. In the check's SiO₂ on 4H-SiC, the insulator's conduction edge over the channel's valence edge is 0.13 eV above one group's measured value, and the barrier for holes is 0.88 eV above one group's measured value. Nitrogen moves the valence edge, and this design may miss by another amount.", "quench_ps": 13.8, "partly_crystallised": false, "strongest_bragg_peak_of_the_cations": 0.222, "barriers_ev": {"electrons": 3.423, "holes": 1.296}, "r2scan_gap_at_one_k_point_ev": 1.164, "largest_force_left_ev_angstrom": 0.119, "structure_from_learned_potential": {"lattice_angstrom": [[9.228, 5.328, 0.0], [-9.228, 5.328, 0.0], [0.0, 0.0, 45.363]], "sites_fractional": [["Si", 0.9968, 0.5056, 0.6039], ["Si", 0.1663, 0.8301, 0.6069], ["Si", 0.0044, 0.0144, 0.606], ["Si", 0.1754, 0.3513, 0.6034], ["Si", 0.3435, 0.6782, 0.6036], ["Si", 0.3373, 0.173, 0.6042], ["Si", 0.5079, 0.5088, 0.604], ["Si", 0.6692, 0.8462, 0.6016], ["Si", 0.5012, 0.0091, 0.6018], ["Si", 0.6674, 0.3362, 0.6035], ["Si", 0.8319, 0.6739, 0.6045], ["Si", 0.8382, 0.1741, 0.6046], ["C", 0.1689, 0.6682, 0.5914], ["C", 0.3291, 0.0014, 0.5908], ["C", 0.1718, 0.1778, 0.5917], ["C", 0.3434, 0.5118, 0.5899], ["C", 0.502, 0.8428, 0.5882], ["C", 0.5023, 0.339, 0.5901], ["C", 0.6697, 0.6764, 0.5898], ["C", 0.8392, 0.0087, 0.59], ["C", 0.671, 0.1722, 0.5893], ["C", 0.8329, 0.5067, 0.5903], ["C", 0.0036, 0.8412, 0.5934], ["C", 0.0031, 0.3423, 0.5904], ["Si", 0.167, 0.6667, 0.5489], ["Si", 0.3317, 0.9995, 0.5488], ["Si", 0.1675, 0.1684, 0.5491], ["Si", 0.3353, 0.5021, 0.5484], ["Si", 0.5001, 0.8348, 0.5475], ["Si", 0.5002, 0.3341, 0.5486], ["Si", 0.6671, 0.668, 0.5483], ["Si", 0.8346, 0.0016, 0.5485], ["Si", 0.6677, 0.1674, 0.5482], ["Si", 0.833, 0.5008, 0.5485], ["Si", 0.0009, 0.8351, 0.5497], ["Si", 0.0002, 0.335, 0.5486], ["C", 0.1667, 0.5, 0.5349], ["C", 0.3333, 0.8333, 0.5349], ["C", 0.1667, 1.0, 0.5349], ["C", 0.3333, 0.3333, 0.5349], ["C", 0.5, 0.6667, 0.5349], ["C", 0.5, 0.1667, 0.5349], ["C", 0.6667, 0.5, 0.5349], ["C", 0.8333, 0.8333, 0.5349], ["C", 0.6667, 1.0, 0.5349], ["C", 0.8333, 0.3333, 0.5349], ["C", 0.0, 0.6667, 0.5349], ["C", 0.0, 0.1667, 0.5349], ["Si", 0.1667, 0.5, 0.4931], ["Si", 0.3333, 0.8333, 0.4931], ["Si", 0.1667, 1.0, 0.4931], ["Si", 0.3333, 0.3333, 0.4931], ["Si", 0.5, 0.6667, 0.4931], ["Si", 0.5, 0.1667, 0.4931], ["Si", 0.6667, 0.5, 0.4931], ["Si", 0.8333, 0.8333, 0.4931], ["Si", 0.6667, 1.0, 0.4931], ["Si", 0.8333, 0.3333, 0.4931], ["Si", 0.0, 0.6667, 0.4931], ["Si", 0.0, 0.1667, 0.4931], ["C", 0.1667, 0.6667, 0.4792], ["C", 0.3333, 0.0, 0.4792], ["C", 0.1667, 0.1667, 0.4792], ["C", 0.3333, 0.5, 0.4792], ["C", 0.5, 0.8333, 0.4792], ["C", 0.5, 0.3333, 0.4792], ["C", 0.6667, 0.6667, 0.4792], ["C", 0.8333, 0.0, 0.4792], ["C", 0.6667, 0.1667, 0.4792], ["C", 0.8333, 0.5, 0.4792], ["C", 0.0, 0.8333, 0.4792], ["C", 0.0, 0.3333, 0.4792], ["Si", 0.1667, 0.6667, 0.4376], ["Si", 0.3333, 0.0, 0.4376], ["Si", 0.1667, 0.1667, 0.4376], ["Si", 0.3333, 0.5, 0.4376], ["Si", 0.5, 0.8333, 0.4376], ["Si", 0.5, 0.3333, 0.4376], ["Si", 0.6667, 0.6667, 0.4376], ["Si", 0.8333, 0.0, 0.4376], ["Si", 0.6667, 0.1667, 0.4376], ["Si", 0.8333, 0.5, 0.4376], ["Si", 0.0, 0.8333, 0.4376], ["Si", 0.0, 0.3333, 0.4376], ["C", 1.0, 0.5, 0.4238], ["C", 0.1667, 0.8333, 0.4238], ["C", 0.0, 0.0, 0.4238], ["C", 0.1667, 0.3333, 0.4238], ["C", 0.3333, 0.6667, 0.4238], ["C", 0.3333, 0.1667, 0.4238], ["C", 0.5, 0.5, 0.4238], ["C", 0.6667, 0.8333, 0.4238], ["C", 0.5, 1.0, 0.4238], ["C", 0.6667, 0.3333, 0.4238], ["C", 0.8333, 0.6667, 0.4238], ["C", 0.8333, 0.1667, 0.4238], ["Si", 1.0, 0.5, 0.3821], ["Si", 0.1667, 0.8333, 0.3821], ["Si", 0.0, 0.0, 0.3821], ["Si", 0.1667, 0.3333, 0.3821], ["Si", 0.3333, 0.6667, 0.3821], ["Si", 0.3333, 0.1667, 0.3821], ["Si", 0.5, 0.5, 0.3821], ["Si", 0.6667, 0.8333, 0.3821], ["Si", 0.5, 1.0, 0.3821], ["Si", 0.6667, 0.3333, 0.3821], ["Si", 0.8333, 0.6667, 0.3821], ["Si", 0.8333, 0.1667, 0.3821], ["C", 0.1667, 0.6667, 0.3682], ["C", 0.3333, 0.0, 0.3682], ["C", 0.1667, 0.1667, 0.3682], ["C", 0.3333, 0.5, 0.3682], ["C", 0.5, 0.8333, 0.3682], ["C", 0.5, 0.3333, 0.3682], ["C", 0.6667, 0.6667, 0.3682], ["C", 0.8333, 0.0, 0.3682], ["C", 0.6667, 0.1667, 0.3682], ["C", 0.8333, 0.5, 0.3682], ["C", 0.0, 0.8333, 0.3682], ["C", 0.0, 0.3333, 0.3682], ["H", 0.1667, 0.6667, 0.3446], ["H", 0.3333, 0.0, 0.3446], ["H", 0.1667, 0.1667, 0.3446], ["H", 0.3333, 0.5, 0.3446], ["H", 0.5, 0.8333, 0.3446], ["H", 0.5, 0.3333, 0.3446], ["H", 0.6667, 0.6667, 0.3446], ["H", 0.8333, 0.0, 0.3446], ["H", 0.6667, 0.1667, 0.3446], ["H", 0.8333, 0.5, 0.3446], ["H", 0.0, 0.8333, 0.3446], ["H", 0.0, 0.3333, 0.3446], ["Si", 0.9954, 0.4963, 0.9976], ["Si", 0.1683, 0.8348, 0.007], ["Si", 0.9999, 0.0032, 0.0019], ["Si", 0.1588, 0.3341, 0.9986], ["Si", 0.3352, 0.6633, 0.9965], ["Si", 0.3342, 0.1778, 0.9973], ["Si", 0.502, 0.5028, 0.0006], ["Si", 0.6662, 0.8354, 0.0009], ["Si", 0.502, 0.0078, 0.9986], ["Si", 0.6646, 0.3356, 0.0006], ["Si", 0.8317, 0.668, 0.0019], ["Si", 0.8289, 0.172, 0.9994], ["C", 0.167, 0.6659, 0.0116], ["C", 0.3326, 0.0056, 0.0122], ["C", 0.1658, 0.1698, 0.0129], ["C", 0.3315, 0.499, 0.0129], ["C", 0.498, 0.8351, 0.0118], ["C", 0.4987, 0.3351, 0.0145], ["C", 0.6681, 0.6711, 0.0152], ["C", 0.8322, 0.0037, 0.0138], ["C", 0.6644, 0.1697, 0.0147], ["C", 0.8342, 0.5034, 0.0135], ["C", 0.0001, 0.834, 0.0145], ["C", 0.9962, 0.3351, 0.0143], ["Si", 0.1668, 0.6653, 0.0553], ["Si", 0.3342, 0.0023, 0.0556], ["Si", 0.1672, 0.1684, 0.0551], ["Si", 0.3329, 0.4997, 0.0548], ["Si", 0.4998, 0.8334, 0.0546], ["Si", 0.4992, 0.3333, 0.0555], ["Si", 0.6666, 0.6671, 0.0562], ["Si", 0.833, 0.0013, 0.0556], ["Si", 0.6666, 0.1672, 0.0556], ["Si", 0.8333, 0.5, 0.0554], ["Si", 0.9995, 0.8331, 0.0567], ["Si", 0.999, 0.3335, 0.0553], ["C", 0.1667, 0.5, 0.0693], ["C", 0.3333, 0.8333, 0.0693], ["C", 0.1667, 1.0, 0.0693], ["C", 0.3333, 0.3333, 0.0693], ["C", 0.5, 0.6667, 0.0693], ["C", 0.5, 0.1667, 0.0693], ["C", 0.6667, 0.5, 0.0693], ["C", 0.8333, 0.8333, 0.0693], ["C", 0.6667, 1.0, 0.0693], ["C", 0.8333, 0.3333, 0.0693], ["C", 0.0, 0.6667, 0.0693], ["C", 0.0, 0.1667, 0.0693], ["Si", 0.1667, 0.5, 0.111], ["Si", 0.3333, 0.8333, 0.111], ["Si", 0.1667, 1.0, 0.111], ["Si", 0.3333, 0.3333, 0.111], ["Si", 0.5, 0.6667, 0.111], ["Si", 0.5, 0.1667, 0.111], ["Si", 0.6667, 0.5, 0.111], ["Si", 0.8333, 0.8333, 0.111], ["Si", 0.6667, 1.0, 0.111], ["Si", 0.8333, 0.3333, 0.111], ["Si", 0.0, 0.6667, 0.111], ["Si", 0.0, 0.1667, 0.111], ["C", 0.1667, 0.6667, 0.1249], ["C", 0.3333, 0.0, 0.1249], ["C", 0.1667, 0.1667, 0.1249], ["C", 0.3333, 0.5, 0.1249], ["C", 0.5, 0.8333, 0.1249], ["C", 0.5, 0.3333, 0.1249], ["C", 0.6667, 0.6667, 0.1249], ["C", 0.8333, 0.0, 0.1249], ["C", 0.6667, 0.1667, 0.1249], ["C", 0.8333, 0.5, 0.1249], ["C", 0.0, 0.8333, 0.1249], ["C", 0.0, 0.3333, 0.1249], ["Si", 0.1667, 0.6667, 0.1665], ["Si", 0.3333, 0.0, 0.1665], ["Si", 0.1667, 0.1667, 0.1665], ["Si", 0.3333, 0.5, 0.1665], ["Si", 0.5, 0.8333, 0.1665], ["Si", 0.5, 0.3333, 0.1665], ["Si", 0.6667, 0.6667, 0.1665], ["Si", 0.8333, 0.0, 0.1665], ["Si", 0.6667, 0.1667, 0.1665], ["Si", 0.8333, 0.5, 0.1665], ["Si", 0.0, 0.8333, 0.1665], ["Si", 0.0, 0.3333, 0.1665], ["C", 1.0, 0.5, 0.1803], ["C", 0.1667, 0.8333, 0.1803], ["C", 0.0, 0.0, 0.1803], ["C", 0.1667, 0.3333, 0.1803], ["C", 0.3333, 0.6667, 0.1803], ["C", 0.3333, 0.1667, 0.1803], ["C", 0.5, 0.5, 0.1803], ["C", 0.6667, 0.8333, 0.1803], ["C", 0.5, 1.0, 0.1803], ["C", 0.6667, 0.3333, 0.1803], ["C", 0.8333, 0.6667, 0.1803], ["C", 0.8333, 0.1667, 0.1803], ["Si", 1.0, 0.5, 0.222], ["Si", 0.1667, 0.8333, 0.222], ["Si", 0.0, 0.0, 0.222], ["Si", 0.1667, 0.3333, 0.222], ["Si", 0.3333, 0.6667, 0.222], ["Si", 0.3333, 0.1667, 0.222], ["Si", 0.5, 0.5, 0.222], ["Si", 0.6667, 0.8333, 0.222], ["Si", 0.5, 1.0, 0.222], ["Si", 0.6667, 0.3333, 0.222], ["Si", 0.8333, 0.6667, 0.222], ["Si", 0.8333, 0.1667, 0.222], ["C", 0.1667, 0.6667, 0.2359], ["C", 0.3333, 0.0, 0.2359], ["C", 0.1667, 0.1667, 0.2359], ["C", 0.3333, 0.5, 0.2359], ["C", 0.5, 0.8333, 0.2359], ["C", 0.5, 0.3333, 0.2359], ["C", 0.6667, 0.6667, 0.2359], ["C", 0.8333, 0.0, 0.2359], ["C", 0.6667, 0.1667, 0.2359], ["C", 0.8333, 0.5, 0.2359], ["C", 0.0, 0.8333, 0.2359], ["C", 0.0, 0.3333, 0.2359], ["H", 0.1667, 0.6667, 0.2595], ["H", 0.3333, 0.0, 0.2595], ["H", 0.1667, 0.1667, 0.2595], ["H", 0.3333, 0.5, 0.2595], ["H", 0.5, 0.8333, 0.2595], ["H", 0.5, 0.3333, 0.2595], ["H", 0.6667, 0.6667, 0.2595], ["H", 0.8333, 0.0, 0.2595], ["H", 0.6667, 0.1667, 0.2595], ["H", 0.8333, 0.5, 0.2595], ["H", 0.0, 0.8333, 0.2595], ["H", 0.0, 0.3333, 0.2595], ["N", 0.0107, 0.6973, 0.6958], ["O", 0.6728, 0.7292, 0.6813], ["O", 0.3383, 0.3979, 0.9233], ["O", 0.5304, 0.4954, 0.7341], ["O", 0.0724, 0.2695, 0.6833], ["O", 0.0874, 0.7124, 0.8053], ["O", 0.1106, 0.4307, 0.7979], ["O", 0.8152, 0.1793, 0.9639], ["O", 0.9362, 0.2195, 0.9125], ["Si", 0.7471, 0.0338, 0.8308], ["Al", 0.9872, 0.0776, 0.9078], ["O", 0.1985, 0.3964, 0.6379], ["Si", 0.2553, 0.5089, 0.8216], ["O", 0.6341, 0.9838, 0.9186], ["O", 0.3467, 0.2667, 0.7173], ["Al", 0.3476, 0.5615, 0.9286], ["O", 0.3424, 0.2005, 0.9622], ["Si", 0.4157, 0.3274, 0.8067], ["Si", 0.6702, 0.6016, 0.6619], ["O", 0.5087, 0.0329, 0.9639], ["N", 0.9212, 0.336, 0.7549], ["O", 0.3157, 0.8904, 0.7069], ["Al", 0.8329, 0.5845, 0.7166], ["Si", 0.7023, 0.8759, 0.697], ["Al", 0.6185, 0.5411, 0.7706], ["O", 0.0979, 0.197, 0.7599], ["N", 0.4955, 0.01, 0.6405], ["O", 0.8391, 0.6172, 0.8401], ["O", 0.0118, 0.0958, 0.871], ["Si", 0.513, 0.8677, 0.6514], ["O", 0.0849, 0.1023, 0.8163], ["Al", 0.0262, 0.7134, 0.8413], ["O", 0.4394, 0.2326, 0.9069], ["O", 0.8567, 0.1504, 0.8044], ["Si", 0.9904, 0.0001, 0.8435], ["O", 0.1964, 0.4733, 0.855], ["O", 0.132, 0.327, 0.9636], ["O", 0.1624, 0.5638, 0.6776], ["Si", 0.4102, 0.8535, 0.814], ["N", 0.8259, 0.8845, 0.9166], ["O", 0.7142, 0.3962, 0.7334], ["O", 0.9678, 0.5081, 0.6419], ["Al", 0.824, 0.3296, 0.6585], ["O", 0.6896, 0.856, 0.7313], ["O", 0.3638, 0.2027, 0.8307], ["Si", 0.1502, 0.8403, 0.7183], ["O", 0.5322, 0.5191, 0.9657], ["O", 0.5298, 0.5212, 0.6402], ["O", 0.7635, 0.1212, 0.8609], ["Si", 0.5042, 0.1695, 0.6537], ["O", 0.8056, 0.3786, 0.8168], ["Al", 0.6567, 0.1316, 0.9399], ["O", 0.3702, 0.2624, 0.7733], ["O", 0.1155, 0.6679, 0.8681], ["Si", 0.0786, 0.6492, 0.6665], ["O", 0.9844, 0.9695, 0.9666], ["Si", 0.3626, 0.4285, 0.7225], ["Si", 0.7545, 0.8001, 0.7576], ["Al", 0.4979, 0.0149, 0.7096], ["O", 0.6241, 0.7023, 0.779], ["O", 0.5586, 0.8989, 0.6871], ["O", 0.8258, 0.6814, 0.9635], ["O", 0.2674, 0.4728, 0.7417], ["Si", 0.1968, 0.432, 0.6727], ["O", 0.5859, 0.946, 0.818], ["Si", 0.648, 0.8462, 0.9209], ["O", 0.6723, 0.4934, 0.9109], ["O", 0.1521, 0.7869, 0.6427], ["O", 0.5124, 0.1769, 0.6899], ["O", 0.2032, 0.9816, 0.7834], ["Al", 0.1066, 0.3685, 0.7593], ["O", 0.649, 0.1221, 0.7309], ["Al", 0.2219, 0.1241, 0.7533], ["O", 0.6548, 0.8672, 0.6372], ["Si", 0.1078, 0.5204, 0.8775], ["O", 0.9392, 0.3961, 0.8742], ["O", 0.6706, 0.3524, 0.9651], ["O", 0.9927, 0.4855, 0.9622], ["O", 0.362, 0.1714, 0.6403], ["O", 0.6891, 0.831, 0.964], ["Al", 0.5455, 0.346, 0.7131], ["O", 0.3533, 0.6827, 0.8199], ["Al", 0.9745, 0.0913, 0.7876], ["O", 0.345, 0.4323, 0.8122], ["Al", 0.0292, 0.3702, 0.9396], ["N", 0.6998, 0.2513, 0.9077], ["O", 0.7933, 0.6719, 0.7455], ["Si", 0.6077, 0.3352, 0.8952], ["N", 0.5993, 0.4403, 0.8038], ["Si", 0.8436, 0.8408, 0.9508], ["O", 0.3776, 0.7139, 0.6397], ["O", 0.1527, 0.1152, 0.9209], ["Al", 0.2451, 0.0239, 0.8237], ["Al", 0.664, 0.4968, 0.9478], ["O", 0.6807, 0.4995, 0.6878], ["O", 0.8129, 0.6674, 0.6406], ["Si", 0.7895, 0.2866, 0.73], ["Si", 0.3153, 0.2391, 0.9272], ["O", 0.3351, 0.6472, 0.9616], ["O", 0.1616, 0.5094, 0.9121], ["N", 0.8572, 0.1916, 0.642], ["N", 0.66, 0.3146, 0.641], ["O", 0.1451, 0.9852, 0.7254], ["Si", 0.8254, 0.24, 0.8875], ["O", 0.8455, 0.3344, 0.6959], ["O", 0.8945, 0.929, 0.7706], ["O", 0.007, 0.0468, 0.6416], ["O", 0.5124, 0.6959, 0.9133], ["O", 0.1171, 0.7462, 0.7484], ["Si", 0.7201, 0.4546, 0.831], ["Si", 0.9505, 0.1336, 0.6635], ["O", 0.6296, 0.3615, 0.86], ["O", 0.0723, 0.9028, 0.845], ["O", 0.3497, 0.4793, 0.6888], ["O", 0.8483, 0.0166, 0.6878], ["Si", 0.1872, 0.8182, 0.7799], ["Al", 0.9085, 0.3394, 0.7957], ["O", 0.3562, 0.8518, 0.7797], ["O", 0.8184, 0.9292, 0.8339], ["O", 0.3357, 0.9276, 0.8323]]}, "structure_after_r2scan": {"lattice_angstrom": [[9.228, 5.328, 0.0], [-9.228, 5.328, 0.0], [0.0, 0.0, 45.363]], "sites_fractional": [["Si", 0.9949, 0.4987, 0.6038], ["Si", 0.1641, 0.8233, 0.6071], ["Si", 0.0028, 0.0076, 0.6061], ["Si", 0.1738, 0.3446, 0.6036], ["Si", 0.3412, 0.671, 0.6035], ["Si", 0.3362, 0.1662, 0.6045], ["Si", 0.5057, 0.5021, 0.6041], ["Si", 0.6683, 0.8389, 0.6017], ["Si", 0.5, 0.0011, 0.6018], ["Si", 0.6655, 0.3292, 0.604], ["Si", 0.8301, 0.6668, 0.6047], ["Si", 0.837, 0.167, 0.6045], ["C", 0.1672, 0.6626, 0.5913], ["C", 0.328, 0.995, 0.5908], ["C", 0.1708, 0.1718, 0.5919], ["C", 0.3415, 0.5055, 0.5899], ["C", 0.5011, 0.8361, 0.5881], ["C", 0.5009, 0.3334, 0.5902], ["C", 0.6683, 0.6703, 0.5899], ["C", 0.8376, 0.0023, 0.5899], ["C", 0.6695, 0.1662, 0.5893], ["C", 0.8313, 0.5008, 0.5904], ["C", 0.0019, 0.8354, 0.5936], ["C", 0.0018, 0.3363, 0.5903], ["Si", 0.1667, 0.6657, 0.549], ["Si", 0.3313, 0.9984, 0.5489], ["Si", 0.1675, 0.1676, 0.5493], ["Si", 0.3352, 0.5012, 0.5485], ["Si", 0.5, 0.8339, 0.5476], ["Si", 0.5, 0.3333, 0.5487], ["Si", 0.6669, 0.6671, 0.5485], ["Si", 0.8343, 0.0007, 0.5485], ["Si", 0.6675, 0.1665, 0.5483], ["Si", 0.8325, 0.4997, 0.5487], ["Si", 0.0006, 0.8341, 0.5499], ["Si", 0.0001, 0.3341, 0.5487], ["C", 0.1667, 0.5, 0.5349], ["C", 0.3333, 0.8333, 0.5349], ["C", 0.1667, 1.0, 0.5349], ["C", 0.3333, 0.3333, 0.5349], ["C", 0.5, 0.6667, 0.5349], ["C", 0.5, 0.1667, 0.5349], ["C", 0.6667, 0.5, 0.5349], ["C", 0.8333, 0.8333, 0.5349], ["C", 0.6667, 1.0, 0.5349], ["C", 0.8333, 0.3333, 0.5349], ["C", 0.0, 0.6667, 0.5349], ["C", 0.0, 0.1667, 0.5349], ["Si", 0.1667, 0.5, 0.4931], ["Si", 0.3333, 0.8333, 0.4931], ["Si", 0.1667, 1.0, 0.4931], ["Si", 0.3333, 0.3333, 0.4931], ["Si", 0.5, 0.6667, 0.4931], ["Si", 0.5, 0.1667, 0.4931], ["Si", 0.6667, 0.5, 0.4931], ["Si", 0.8333, 0.8333, 0.4931], ["Si", 0.6667, 1.0, 0.4931], ["Si", 0.8333, 0.3333, 0.4931], ["Si", 0.0, 0.6667, 0.4931], ["Si", 0.0, 0.1667, 0.4931], ["C", 0.1667, 0.6667, 0.4792], ["C", 0.3333, 0.0, 0.4792], ["C", 0.1667, 0.1667, 0.4792], ["C", 0.3333, 0.5, 0.4792], ["C", 0.5, 0.8333, 0.4792], ["C", 0.5, 0.3333, 0.4792], ["C", 0.6667, 0.6667, 0.4792], ["C", 0.8333, 0.0, 0.4792], ["C", 0.6667, 0.1667, 0.4792], ["C", 0.8333, 0.5, 0.4792], ["C", 0.0, 0.8333, 0.4792], ["C", 0.0, 0.3333, 0.4792], ["Si", 0.1667, 0.6667, 0.4376], ["Si", 0.3333, 0.0, 0.4376], ["Si", 0.1667, 0.1667, 0.4376], ["Si", 0.3333, 0.5, 0.4376], ["Si", 0.5, 0.8333, 0.4376], ["Si", 0.5, 0.3333, 0.4376], ["Si", 0.6667, 0.6667, 0.4376], ["Si", 0.8333, 0.0, 0.4376], ["Si", 0.6667, 0.1667, 0.4376], ["Si", 0.8333, 0.5, 0.4376], ["Si", 0.0, 0.8333, 0.4376], ["Si", 0.0, 0.3333, 0.4376], ["C", 1.0, 0.5, 0.4238], ["C", 0.1667, 0.8333, 0.4238], ["C", 0.0, 0.0, 0.4238], ["C", 0.1667, 0.3333, 0.4238], ["C", 0.3333, 0.6667, 0.4238], ["C", 0.3333, 0.1667, 0.4238], ["C", 0.5, 0.5, 0.4238], ["C", 0.6667, 0.8333, 0.4238], ["C", 0.5, 1.0, 0.4238], ["C", 0.6667, 0.3333, 0.4238], ["C", 0.8333, 0.6667, 0.4238], ["C", 0.8333, 0.1667, 0.4238], ["Si", 1.0, 0.5, 0.3821], ["Si", 0.1667, 0.8333, 0.3821], ["Si", 0.0, 0.0, 0.3821], ["Si", 0.1667, 0.3333, 0.3821], ["Si", 0.3333, 0.6667, 0.3821], ["Si", 0.3333, 0.1667, 0.3821], ["Si", 0.5, 0.5, 0.3821], ["Si", 0.6667, 0.8333, 0.3821], ["Si", 0.5, 1.0, 0.3821], ["Si", 0.6667, 0.3333, 0.3821], ["Si", 0.8333, 0.6667, 0.3821], ["Si", 0.8333, 0.1667, 0.3821], ["C", 0.1667, 0.6667, 0.3682], ["C", 0.3333, 0.0, 0.3682], ["C", 0.1667, 0.1667, 0.3682], ["C", 0.3333, 0.5, 0.3682], ["C", 0.5, 0.8333, 0.3682], ["C", 0.5, 0.3333, 0.3682], ["C", 0.6667, 0.6667, 0.3682], ["C", 0.8333, 0.0, 0.3682], ["C", 0.6667, 0.1667, 0.3682], ["C", 0.8333, 0.5, 0.3682], ["C", 0.0, 0.8333, 0.3682], ["C", 0.0, 0.3333, 0.3682], ["H", 0.1667, 0.6667, 0.3446], ["H", 0.3333, 0.0, 0.3446], ["H", 0.1667, 0.1667, 0.3446], ["H", 0.3333, 0.5, 0.3446], ["H", 0.5, 0.8333, 0.3446], ["H", 0.5, 0.3333, 0.3446], ["H", 0.6667, 0.6667, 0.3446], ["H", 0.8333, 0.0, 0.3446], ["H", 0.6667, 0.1667, 0.3446], ["H", 0.8333, 0.5, 0.3446], ["H", 0.0, 0.8333, 0.3446], ["H", 0.0, 0.3333, 0.3446], ["Si", 0.9939, 0.4907, 0.9975], ["Si", 0.1667, 0.8307, 0.0067], ["Si", 0.9975, 0.9977, 0.0016], ["Si", 0.1572, 0.3275, 0.9988], ["Si", 0.3324, 0.6567, 0.9962], ["Si", 0.3323, 0.1712, 0.998], ["Si", 0.5008, 0.4973, 0.0004], ["Si", 0.6642, 0.8296, 0.0011], ["Si", 0.5003, 0.002, 0.9991], ["Si", 0.6628, 0.3301, 0.0006], ["Si", 0.8294, 0.6616, 0.002], ["Si", 0.8285, 0.1676, 0.9996], ["C", 0.1653, 0.6616, 0.0113], ["C", 0.3316, 0.0009, 0.0128], ["C", 0.1638, 0.1639, 0.0132], ["C", 0.3303, 0.4939, 0.0129], ["C", 0.496, 0.8295, 0.0118], ["C", 0.4973, 0.3302, 0.0146], ["C", 0.6664, 0.6662, 0.0153], ["C", 0.8305, 0.9993, 0.0137], ["C", 0.6639, 0.1652, 0.0147], ["C", 0.8328, 0.4983, 0.0136], ["C", 0.9982, 0.8292, 0.0146], ["C", 0.9955, 0.3306, 0.0145], ["Si", 0.1665, 0.6648, 0.0551], ["Si", 0.3338, 0.0012, 0.0556], ["Si", 0.1665, 0.1672, 0.055], ["Si", 0.3328, 0.4987, 0.0546], ["Si", 0.4994, 0.8322, 0.0545], ["Si", 0.499, 0.3326, 0.0554], ["Si", 0.6662, 0.6661, 0.0561], ["Si", 0.8328, 0.0009, 0.0554], ["Si", 0.6666, 0.1667, 0.0555], ["Si", 0.8331, 0.4991, 0.0553], ["Si", 0.9993, 0.8324, 0.0566], ["Si", 0.9987, 0.3327, 0.0553], ["C", 0.1667, 0.5, 0.0693], ["C", 0.3333, 0.8333, 0.0693], ["C", 0.1667, 1.0, 0.0693], ["C", 0.3333, 0.3333, 0.0693], ["C", 0.5, 0.6667, 0.0693], ["C", 0.5, 0.1667, 0.0693], ["C", 0.6667, 0.5, 0.0693], ["C", 0.8333, 0.8333, 0.0693], ["C", 0.6667, 1.0, 0.0693], ["C", 0.8333, 0.3333, 0.0693], ["C", 0.0, 0.6667, 0.0693], ["C", 0.0, 0.1667, 0.0693], ["Si", 0.1667, 0.5, 0.111], ["Si", 0.3333, 0.8333, 0.111], ["Si", 0.1667, 1.0, 0.111], ["Si", 0.3333, 0.3333, 0.111], ["Si", 0.5, 0.6667, 0.111], ["Si", 0.5, 0.1667, 0.111], ["Si", 0.6667, 0.5, 0.111], ["Si", 0.8333, 0.8333, 0.111], ["Si", 0.6667, 1.0, 0.111], ["Si", 0.8333, 0.3333, 0.111], ["Si", 0.0, 0.6667, 0.111], ["Si", 0.0, 0.1667, 0.111], ["C", 0.1667, 0.6667, 0.1249], ["C", 0.3333, 0.0, 0.1249], ["C", 0.1667, 0.1667, 0.1249], ["C", 0.3333, 0.5, 0.1249], ["C", 0.5, 0.8333, 0.1249], ["C", 0.5, 0.3333, 0.1249], ["C", 0.6667, 0.6667, 0.1249], ["C", 0.8333, 0.0, 0.1249], ["C", 0.6667, 0.1667, 0.1249], ["C", 0.8333, 0.5, 0.1249], ["C", 0.0, 0.8333, 0.1249], ["C", 0.0, 0.3333, 0.1249], ["Si", 0.1667, 0.6667, 0.1665], ["Si", 0.3333, 0.0, 0.1665], ["Si", 0.1667, 0.1667, 0.1665], ["Si", 0.3333, 0.5, 0.1665], ["Si", 0.5, 0.8333, 0.1665], ["Si", 0.5, 0.3333, 0.1665], ["Si", 0.6667, 0.6667, 0.1665], ["Si", 0.8333, 0.0, 0.1665], ["Si", 0.6667, 0.1667, 0.1665], ["Si", 0.8333, 0.5, 0.1665], ["Si", 0.0, 0.8333, 0.1665], ["Si", 0.0, 0.3333, 0.1665], ["C", 1.0, 0.5, 0.1803], ["C", 0.1667, 0.8333, 0.1803], ["C", 0.0, 0.0, 0.1803], ["C", 0.1667, 0.3333, 0.1803], ["C", 0.3333, 0.6667, 0.1803], ["C", 0.3333, 0.1667, 0.1803], ["C", 0.5, 0.5, 0.1803], ["C", 0.6667, 0.8333, 0.1803], ["C", 0.5, 1.0, 0.1803], ["C", 0.6667, 0.3333, 0.1803], ["C", 0.8333, 0.6667, 0.1803], ["C", 0.8333, 0.1667, 0.1803], ["Si", 1.0, 0.5, 0.222], ["Si", 0.1667, 0.8333, 0.222], ["Si", 0.0, 0.0, 0.222], ["Si", 0.1667, 0.3333, 0.222], ["Si", 0.3333, 0.6667, 0.222], ["Si", 0.3333, 0.1667, 0.222], ["Si", 0.5, 0.5, 0.222], ["Si", 0.6667, 0.8333, 0.222], ["Si", 0.5, 1.0, 0.222], ["Si", 0.6667, 0.3333, 0.222], ["Si", 0.8333, 0.6667, 0.222], ["Si", 0.8333, 0.1667, 0.222], ["C", 0.1667, 0.6667, 0.2359], ["C", 0.3333, 0.0, 0.2359], ["C", 0.1667, 0.1667, 0.2359], ["C", 0.3333, 0.5, 0.2359], ["C", 0.5, 0.8333, 0.2359], ["C", 0.5, 0.3333, 0.2359], ["C", 0.6667, 0.6667, 0.2359], ["C", 0.8333, 0.0, 0.2359], ["C", 0.6667, 0.1667, 0.2359], ["C", 0.8333, 0.5, 0.2359], ["C", 0.0, 0.8333, 0.2359], ["C", 0.0, 0.3333, 0.2359], ["H", 0.1667, 0.6667, 0.2595], ["H", 0.3333, 0.0, 0.2595], ["H", 0.1667, 0.1667, 0.2595], ["H", 0.3333, 0.5, 0.2595], ["H", 0.5, 0.8333, 0.2595], ["H", 0.5, 0.3333, 0.2595], ["H", 0.6667, 0.6667, 0.2595], ["H", 0.8333, 0.0, 0.2595], ["H", 0.6667, 0.1667, 0.2595], ["H", 0.8333, 0.5, 0.2595], ["H", 0.0, 0.8333, 0.2595], ["H", 0.0, 0.3333, 0.2595], ["N", 0.0008, 0.6734, 0.6957], ["O", 0.6726, 0.7147, 0.6817], ["O", 0.3357, 0.3792, 0.9238], ["O", 0.5121, 0.4556, 0.7355], ["O", 0.0702, 0.2569, 0.6831], ["O", 0.0708, 0.6492, 0.805], ["O", 0.0913, 0.376, 0.799], ["O", 0.8179, 0.1762, 0.9636], ["O", 0.9252, 0.1849, 0.9124], ["Si", 0.732, 0.9836, 0.8326], ["Al", 0.9834, 0.0508, 0.9072], ["O", 0.1966, 0.3876, 0.638], ["Si", 0.2376, 0.4488, 0.8219], ["O", 0.6253, 0.962, 0.9201], ["O", 0.3485, 0.2501, 0.708], ["Al", 0.3336, 0.5379, 0.9289], ["O", 0.3379, 0.1868, 0.9629], ["Si", 0.3984, 0.2695, 0.8046], ["Si", 0.6667, 0.5865, 0.6621], ["O", 0.507, 0.0251, 0.9644], ["N", 0.905, 0.2941, 0.7557], ["O", 0.3057, 0.8629, 0.7071], ["Al", 0.8239, 0.5544, 0.716], ["Si", 0.7001, 0.8601, 0.6976], ["Al", 0.6042, 0.5053, 0.7706], ["O", 0.0723, 0.1448, 0.7614], ["N", 0.4941, 0.9967, 0.6405], ["O", 0.8207, 0.5738, 0.838], ["O", 0.013, 0.0547, 0.8707], ["Si", 0.5114, 0.8543, 0.6514], ["O", 0.0708, 0.0576, 0.8158], ["Al", 0.0069, 0.6609, 0.8402], ["O", 0.4367, 0.2112, 0.9084], ["O", 0.8342, 0.1022, 0.8061], ["Si", 0.9843, 0.9558, 0.8433], ["O", 0.1877, 0.4268, 0.8561], ["O", 0.1263, 0.3119, 0.964], ["O", 0.1572, 0.5514, 0.6772], ["Si", 0.3977, 0.7917, 0.8145], ["N", 0.8162, 0.861, 0.9164], ["O", 0.7055, 0.3674, 0.7327], ["O", 0.9632, 0.4954, 0.6416], ["Al", 0.8197, 0.3152, 0.659], ["O", 0.694, 0.8382, 0.732], ["O", 0.3568, 0.145, 0.8286], ["Si", 0.1399, 0.8053, 0.719], ["O", 0.5318, 0.5103, 0.9656], ["O", 0.5268, 0.5105, 0.6403], ["O", 0.7448, 0.0693, 0.8629], ["Si", 0.5016, 0.1544, 0.6536], ["O", 0.7833, 0.3284, 0.8173], ["Al", 0.6521, 0.1143, 0.94], ["O", 0.3465, 0.2008, 0.7714], ["O", 0.0956, 0.6189, 0.8676], ["Si", 0.0731, 0.6354, 0.6659], ["O", 0.9766, 0.9588, 0.9664], ["Si", 0.3507, 0.3947, 0.7203], ["Si", 0.7443, 0.7642, 0.7575], ["Al", 0.4872, 0.9901, 0.7094], ["O", 0.61, 0.667, 0.7783], ["O", 0.5539, 0.879, 0.6873], ["O", 0.8231, 0.6706, 0.9635], ["O", 0.2445, 0.4176, 0.741], ["Si", 0.1938, 0.4211, 0.6728], ["O", 0.5722, 0.8874, 0.8198], ["Si", 0.6388, 0.8239, 0.9209], ["O", 0.6695, 0.4718, 0.9103], ["O", 0.1478, 0.776, 0.6429], ["O", 0.5107, 0.152, 0.6895], ["O", 0.186, 0.9193, 0.7863], ["Al", 0.0871, 0.3174, 0.7594], ["O", 0.6367, 0.0918, 0.7312], ["Al", 0.1814, 0.054, 0.7601], ["O", 0.6531, 0.8551, 0.6373], ["Si", 0.0941, 0.4745, 0.877], ["O", 0.9285, 0.3469, 0.8711], ["O", 0.668, 0.3434, 0.9651], ["O", 0.9885, 0.4716, 0.9623], ["O", 0.3611, 0.1597, 0.6403], ["O", 0.6848, 0.8197, 0.9643], ["Al", 0.5377, 0.3208, 0.7118], ["O", 0.3437, 0.6217, 0.8192], ["Al", 0.9495, 0.0447, 0.7893], ["O", 0.3192, 0.3646, 0.8124], ["Al", 0.007, 0.338, 0.941], ["N", 0.6981, 0.2302, 0.9075], ["O", 0.7801, 0.6368, 0.7449], ["Si", 0.6028, 0.3118, 0.8952], ["N", 0.5799, 0.3927, 0.8021], ["Si", 0.8377, 0.8271, 0.9509], ["O", 0.3747, 0.7027, 0.6395], ["O", 0.149, 0.0943, 0.9214], ["Al", 0.2415, 0.9642, 0.8253], ["Al", 0.6592, 0.4836, 0.947], ["O", 0.6749, 0.4809, 0.6876], ["O", 0.8094, 0.6539, 0.6408], ["Si", 0.778, 0.2557, 0.7302], ["Si", 0.3113, 0.22, 0.9278], ["O", 0.3286, 0.6327, 0.9614], ["O", 0.1438, 0.4725, 0.9123], ["N", 0.8551, 0.1804, 0.642], ["N", 0.6567, 0.3018, 0.6413], ["O", 0.1303, 0.9452, 0.7285], ["Si", 0.8127, 0.2003, 0.8872], ["O", 0.8384, 0.3089, 0.6963], ["O", 0.8848, 0.8801, 0.7735], ["O", 0.0036, 0.0353, 0.6418], ["O", 0.5013, 0.674, 0.9138], ["O", 0.1086, 0.7014, 0.7478], ["Si", 0.7, 0.4102, 0.8296], ["Si", 0.9465, 0.121, 0.6636], ["O", 0.6124, 0.3275, 0.8598], ["O", 0.0627, 0.8543, 0.8445], ["O", 0.3461, 0.4757, 0.6894], ["O", 0.8432, 0.004, 0.688], ["Si", 0.1732, 0.7587, 0.7803], ["Al", 0.8897, 0.2931, 0.7963], ["O", 0.3422, 0.7939, 0.7806], ["O", 0.8098, 0.8848, 0.8357], ["O", 0.3235, 0.8628, 0.834]]}, "definitions": "The barrier for holes is the channel's valence edge less the insulator's, and that for electrons is the insulator's conduction edge less the channel's. By our own rule, the glass's valence edge passes over one filled level for every 20 anions, which in oxides usually puts it 0.2 to 0.7 eV under the highest, and with nitrogen can put it further. Its conduction edge passes over up to as many empty levels that are spread over fewer than ten atoms.", "run_times": ["r²SCAN and HSE06 on the channel's crystal (8 atoms): 8 s on 16 vCPUs (Intel Xeon).", "melt, quench and vibrations of the glass with PET-MAD, 6 runs (122 atoms): 3,260 to 3,949 s each on 4 vCPUs (AMD EPYC).", "r²SCAN relaxation of the glass in the DFT code, 6 runs (122 atoms): 110 to 464 s each on 16 vCPUs (AMD EPYC, Intel Xeon).", "levels of the glass in the DFT code, once with HSE06 and twice with dielectric-dependent PBE0, 6 runs (122 atoms): 209 to 330 s each on 16 vCPUs (AMD EPYC, Intel Xeon).", "melt and quench of the insulator on the channel with PET-MAD, 10 runs (288 atoms): 616 to 1,134 s each on 16 vCPUs (Intel Xeon).", "r²SCAN relaxation of the stack in the DFT code, 10 runs (384 atoms): 142 to 555 s each on 16 vCPUs (AMD EPYC, Intel Xeon)."]}